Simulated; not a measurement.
{"formula": "C4H6FO6Tb", "space_group": "C2/m", "property": "one free layer's structure and bands, and the energy to peel it off the crystal", "method": {"name": "r²SCAN+rVV10, with HSE06 for the gap that is marked so", "program": "our DFT code", "known_error": "In our tests its exfoliation energies lay within the wide scatter of measurements for three crystals and 35% under the one measurement for a fourth, the gaps of 11 monolayers were on average a fifth narrower than tunnelling spectra give on a substrate (which itself narrows them), and the ionisation energies of three dichalcogenides were within 0.15 eV of the usual values on a substrate, so that with the narrow gaps their affinities came out 0.4 to 0.6 eV too large, while wide-gap BN's ionisation energy was 1.5 eV too small. Those tests were all without HSE06."}, "notes": ["Energies are for each Å² that the layer has in the crystal.", "The layers touch through hydrogen atoms and may be held by hydrogen bonds, which hold none of the crystals in our tests.", "Here k is in the reciprocal vectors of the layer's cell.", "The band edges leave out the 4f levels of Tb, which may really lie in the gap and set the ionisation energy or the affinity.", "The layer's values leave out spin–orbit coupling.", "The shortest contact between the crystal's layers is H–O.", "The layer was relaxed with about 14 Å of vacuum between its images, keeping its symmetry, and wasn't tested for distortions or unstable vibrations. Its cell is converged to about 0.3% by its stress, with any steps made between relaxations in fixed cells.", "The space group and the ground state are the bulk crystal's, as are the sizes of the errors in the later notes, though their warnings about the method hold for the layer too.", "The remaining notes are on the crystal's structure and ground state.", "Tb is calculated as trivalent, with its 4f electrons held in the core, so their moment and levels are left out. Its PAW file is pslibrary's, regenerated with an added f projector that was set by agreement with VASP.", "Tb's filled 4f level can really lie above the anions' bands, and narrow the gap greatly.", "The gap in r²SCAN+rVV10 is usually too narrow, unless a real 4f level lies inside it."], "caution": "Some of these results are doubtful; see the notes after them.", "structure": {"free_layer": {"layer_group_in_its_standard_setting": "c2/m11", "cell": {"a": 6.552, "b": 6.552, "gamma": 97.27}, "columns": ["element", "x", "y", "height_Å"], "atoms": [["Tb", 0.0262, 0.0262, -1.808], ["Tb", 0.9738, 0.9738, 1.808], ["H", 0.0829, 0.2378, -4.269], ["H", 0.2378, 0.0829, -4.269], ["H", 0.4513, 0.6728, -2.014], ["H", 0.6728, 0.4513, -2.014], ["H", 0.4712, 0.7997, -0.446], ["H", 0.7997, 0.4712, -0.446], ["H", 0.2003, 0.5288, 0.446], ["H", 0.5288, 0.2003, 0.446], ["H", 0.3272, 0.5486, 2.014], ["H", 0.5486, 0.3272, 2.014], ["H", 0.7622, 0.9171, 4.269], ["H", 0.9171, 0.7622, 4.269], ["C", 0.5439, 0.9972, -2.145], ["C", 0.9972, 0.5439, -2.145], ["C", 0.5435, 0.7921, -1.427], ["C", 0.7921, 0.5435, -1.427], ["C", 0.2079, 0.4565, 1.427], ["C", 0.4565, 0.2079, 1.427], ["C", 0.0028, 0.4561, 2.145], ["C", 0.4561, 0.0028, 2.145], ["O", 0.0919, 0.0919, -4.229], ["O", 0.0763, 0.7082, -2.681], ["O", 0.7082, 0.0763, -2.681], ["O", 0.076, 0.3788, -2.174], ["O", 0.3788, 0.076, -2.174], ["O", 0.7506, 0.7506, -1.297], ["O", 0.2495, 0.2495, 1.297], ["O", 0.6212, 0.924, 2.174], ["O", 0.924, 0.6212, 2.174], ["O", 0.2918, 0.9237, 2.681], ["O", 0.9237, 0.2918, 2.681], ["O", 0.9081, 0.9081, 4.229], ["F", 0.1311, 0.8689, 0.0], ["F", 0.8689, 0.1311, 0.0]], "relaxed_in": "r²SCAN+rVV10"}, "bulk_crystal": {"cell": {"a": 9.07, "b": 9.742, "c": 8.84, "beta": 119.51}, "sites": [["Tb", "4i", 0.1002, 0, 0.2368], ["H", "8j", 0.0497, 0.391, 0.2437], ["H", "8j", 0.1225, 0.3362, 0.958], ["H", "8j", 0.1693, 0.0778, 0.5856], ["C", "8j", 0.0874, 0.3755, 0.8287], ["C", "8j", 0.132, 0.2713, 0.7308], ["O", "4i", 0.2062, 0, 0.5423], ["O", "4i", 0.3255, 0, 0.16], ["O", "8j", 0.0793, 0.15, 0.7208], ["O", "8j", 0.2188, 0.3091, 0.6634], ["F", "4g", 0, 0.1319, 0]], "relaxed_in": "r²SCAN+rVV10", "starting_structure": "a measured one from the Crystallography Open Database"}}, "values": {"exfoliation_energy_meV_per_Å2": 39.2, "exfoliation_energy_meV_per_atom": 48, "layer_band_gap_eV": 5.28, "layer_gap_is_direct": null, "layer_least_direct_gap_eV": 5.29, "layer_least_direct_gap_at": "k = (0.5, −0.5)", "layer_band_gap_hse06_eV": 6.59, "layer_ionisation_energy_eV": 6.87, "layer_electron_affinity_eV": 1.59, "layer_magnetic_order_without_4f_moments": "none", "layer_thickness_between_outermost_nuclei_Å": 8.54, "layer_strain_when_freed_percent": {"least": -4.5, "greatest": 1.0}, "layer_spacing_in_the_crystal_Å": 7.69, "shortest_contact_between_layers_Å": 1.88}, "ground_state": {"method": "r²SCAN+rVV10", "program": "our DFT code", "energy_above_hull_meV_per_atom": 132, "magnetic_order_without_4f_moments": "none"}, "notes_on_the_results": {"notes": ["The layer's gap comes out indirect, with its valence top at a point near k = (0.3, −0.3) and its conduction bottom at k = (0.5, −0.5), but by under 0.1 eV, too little for the method to settle.", "In HSE06, by our DFT code, at the same positions and without spin–orbit coupling, the layer's gap is 6.59 eV, direct or nearly so. The crystal's gap in HSE06 is 6.60 eV."]}, "run_times": {"this_property": ["Our DFT code, r²SCAN+rVV10 single point, 9 runs (36 atoms): from 9 s to 12 s (both of those: 4×4×4 k-mesh) on 16 vCPUs (AMD EPYC), summing to 91 s.", "Our DFT code, r²SCAN+rVV10 relaxation in a fixed cell, 7 runs (36 atoms): from 19 s (16 k-points, cell with vacuum, 8 steps) to 29 s (16 k-points, cell with vacuum, 12 steps) on 16 vCPUs (AMD EPYC), summing to 2.6 min.", "Our DFT code, r²SCAN+rVV10 single point with band energies, 2 runs (36 atoms, 16 k-points, cell with vacuum): 16 s (bands at 19 k-points) and 26 s (bands at 41 k-points) on 16 vCPUs (AMD EPYC).", "Our DFT code, HSE06 single point with band energies (36 atoms, 9 k-points, bands at 2 k-points, cell with vacuum): 2.6 min on 32 vCPUs (AMD EPYC).", "Our DFT code, HSE06 single point with band energies (36 atoms, 18 k-points, bands at 1 k-point): 76 s on 16 vCPUs (AMD EPYC).", "Together these used 3.0 vCPU-hours."]}}